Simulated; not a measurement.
{"formula": "KY(TeO3)2", "space_group": "Pnma", "property": "a calculation that gave no result", "of": "a U for most anions' p and metals' d shells, and the gap", "method": {"name": "ACBN0, starting from the crystal as relaxed in r²SCAN", "program": "Octopus 16.4", "in_general": "ACBN0 gives most anions' p shells and most metals' filled or filling d shells a U, from their Hartree–Fock energy, self-consistently in PBEsol without spin–orbit coupling. Its orbitals aren't orthogonalised, which can change gaps by 1 eV. A magnet starts from its ground state's order, and its orbitals' states aren't searched. On 67 crystals, four magnetic, our tests missed measured gaps by 0.5 eV on average, and by up to 2.4. Our own scripts read the gaps from them."}, "notes": ["Its times may leave out other runs that it had begun."], "structure": {"cell": {"a": 13.617, "b": 6.013, "c": 8.601}, "sites": [["K", "4c", 0.1277, 0.25, 0.002], ["Y", "4c", 0.4086, 0.25, 0.7882], ["Te", "4c", 0.1975, 0.25, 0.5055], ["Te", "4c", 0.4205, 0.25, 0.2205], ["O", "4c", 0.3318, 0.25, 0.5534], ["O", "4c", 0.4791, 0.25, 0.0242], ["O", "8d", 0.0099, 0.5135, 0.8065], ["O", "8d", 0.2012, 0.0106, 0.368]], "relaxed_in": "r²SCAN", "starting_structure": "a measured one from the Crystallography Open Database"}, "notes_on_the_results": {"notes": ["The calculation was stopped at our limit on time or memory, which doesn't show that ACBN0 fails here."]}, "run_times": {"this_calculation": ["Octopus, PBEsol ACBN0 self-consistent DFT+U ground state, unfinished (40 atoms, 16 k-points, 36×52×80 real-space grid): 5.8 h on 32 vCPUs (Intel Xeon)."]}}